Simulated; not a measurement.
{"formula": "Co2Si3P", "space_group": "P-4m2", "property": "Bader charges", "method": {"name": "r²SCAN, with Bader's analysis of the density", "program": "our DFT code", "known_error": "In our tests on over 100 crystals, our DFT code's and VASP's mean charges of an element differed by 0.01 e in the median, and by about 0.3 e at most, in perchlorates, where our DFT code's match a calculation with all the electrons."}, "notes": ["Sites are numbered by element in the order of the structure's list, and are given only where an element's atoms differ by 0.05 e or more.", "A Bader charge is not an oxidation state: in a salt it's usually smaller, and in an alloy it also counts how the atoms share the space.", "Our own script averages the atoms' charges, and gives any maximum of the density on a bond between two like atoms of a non-metal or metalloid to those atoms.", "Electrons between the atoms, as in an electride, count as an atom's unless the density has a maximum there.", "The remaining notes are on the crystal's structure and ground state.", "r²SCAN puts the magnetic metals Cr, Fe and Co too low in energy beside many of their compounds, so one that has been made can seem unstable, most of all where that element is among its competing phases."], "values": {"mean_charges_e": {"Co": -0.81, "Si": 0.68, "P": -0.41}, "charges_of_unlike_sites_e": {"Si1": 0.62, "Si2": 0.53, "Si3": 0.89}, "mean_basin_volumes_Å3": {"Co": 12.2, "Si": 11.7, "P": 14.8}}, "structure": {"cell": {"a": 3.746, "c": 5.294}, "sites": [["Co", "2g", 0, 0.5, 0.258], ["Si", "1a", 0, 0, 0], ["Si", "1b", 0.5, 0.5, 0], ["Si", "1c", 0.5, 0.5, 0.5], ["P", "1d", 0, 0, 0.5]], "relaxed_in": "r²SCAN", "starting_structure": "a calculated one from the Open Quantum Materials Database"}, "ground_state": {"method": "r²SCAN", "program": "our DFT code", "energy_above_hull_meV_per_atom": 64, "magnetic_order": "none"}, "run_times": {"this_property": ["Our DFT code, r²SCAN single point with Bader charges (6 atoms, 1,210 k-points): 46 s on 4 vCPUs (Intel Xeon)."]}}